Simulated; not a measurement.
{"formula": "Ba2ScPd7P3", "space_group": "I-4m2", "property": "Bader charges", "method": {"name": "r²SCAN, with Bader's analysis of the density", "program": "our DFT code", "known_error": "In our tests on over 100 crystals, our DFT code's and VASP's mean charges of an element differed by 0.01 e in the median, and by about 0.3 e at most, in perchlorates, where our DFT code's match a calculation with all the electrons."}, "notes": ["Sites are numbered by element in the order of the structure's list, and are given only where an element's atoms differ by 0.05 e or more.", "A Bader charge is not an oxidation state: in a salt it's usually smaller, and in an alloy it also counts how the atoms share the space.", "Our own script averages the atoms' charges, and gives any maximum of the density on a bond between two like atoms of a non-metal or metalloid to those atoms.", "Electrons between the atoms, as in an electride, count as an atom's unless the density has a maximum there."], "values": {"mean_charges_e": {"Ba": 1.28, "Sc": 1.68, "Pd": -0.39, "P": -0.51}, "charges_of_unlike_sites_e": {"Pd1": -0.46, "Pd2": -0.34, "Pd3": -0.4, "Pd4": -0.4, "P1": -0.59, "P2": -0.47}, "mean_basin_volumes_Å3": {"Ba": 23.0, "Sc": 10.3, "Pd": 19.4, "P": 18.2}}, "structure": {"cell": {"a": 4.253, "c": 27.226}, "sites": [["Ba", "4e", 0, 0, 0.1636], ["Sc", "2a", 0, 0, 0], ["Pd", "2b", 0, 0, 0.5], ["Pd", "4e", 0, 0, 0.2924], ["Pd", "4f", 0, 0.5, 0.0667], ["Pd", "4f", 0, 0.5, 0.5673], ["P", "2c", 0, 0.5, 0.25], ["P", "4e", 0, 0, 0.388]], "relaxed_in": "r²SCAN", "starting_structure": "a calculated one, made by putting other elements into a structure from the Materials Project or the Crystallography Open Database and relaxing it with the learned potential PET-OMat"}, "ground_state": {"method": "r²SCAN", "program": "our DFT code", "energy_above_hull_meV_per_atom": 60, "magnetic_order": "none"}, "run_times": {"this_property": ["Our DFT code, r²SCAN single point with Bader charges (13 atoms, 400 k-points): 1.9 min on 4 vCPUs (Intel Xeon)."]}}